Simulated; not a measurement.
{"formula": "V3RuRh4", "space_group": "Amm2", "property": "plasma frequency and Fermi velocity", "method": {"name": "r²SCAN", "program": "The DFT code and BoltzTraP2 26.3.1", "known_error": "In our tests on 28 metals, its plasma frequencies missed the measured ones by 13% in the median and were mostly too high, most of all in the magnets Fe and FeSn, at 1.7 and 2.6 times the measured."}, "notes": ["BoltzTraP2 interpolated the bands from 5240 irreducible k-points. The sums over the Fermi surface are at 300 K, without spin–orbit coupling, averaged over magnetic domains. The plasma frequency is Drude's, unscreened. All electrons are taken to have one mean free path λ, which isn't calculated. Correlations that make electrons heavier are left out.", "These are the figures of the magnetic order that is given, and can change much with that order.", "The remaining notes are on the crystal's structure and ground state.", "r²SCAN can give a metal moments that are too large, or that the real one lacks, and can choose the wrong order."], "caution": "The crystal's structure or ground state is in some doubt; see the notes after the results.", "structure": {"cell": {"a": 4.291, "b": 5.391, "c": 9.324}, "sites": [["V", "2a", 0, 0, 0], ["V", "2a", 0, 0, 0.492], ["V", "2b", 0.5, 0, 0.6722], ["Ru", "2b", 0.5, 0, 0.1636], ["Rh", "4d", 0, 0.2503, 0.7409], ["Rh", "4e", 0.5, 0.2494, 0.9192]], "relaxed_in": "r²SCAN", "starting_structure": "a calculated one, made by putting other elements into a structure from the Materials Project or the Crystallography Open Database and relaxing it with the learned potential PET-OMat"}, "values": {"plasma_frequency_eV": 3.46, "rms_fermi_velocity_1e5_m_per_s": 2.83, "resistivity_times_mean_free_path_1e-16_ohm_m2": 13.1, "lowest_plasma_frequency_eV": 3.05, "highest_plasma_frequency_eV": 3.9, "resistivity_times_mean_free_path_along_best_axis_1e-16_ohm_m2": 10.5, "resistivity_times_mean_free_path_along_worst_axis_1e-16_ohm_m2": 16.9}, "ground_state": {"method": "r²SCAN", "program": "dft", "energy_above_hull_meV_per_atom": 32, "magnetic_order": "antiferromagnetic", "kind_of_order_is_decided_in_this_method": false}, "notes_on_the_results": {"notes": ["The plasma frequency is 3.90 eV along c, 3.37 along a and 3.05 along b, with a root mean square of 3.46. On their own k-mesh, these sums have 0.77 states per eV and atom at the Fermi level.", "The resistivity times λ is 10.5 × 10⁻¹⁶ Ω m² along c, 13.4 along a and 16.9 along b, with a harmonic mean of 13.1.", "The remaining notes are on the crystal's structure and ground state.", "The magnetic order is undecided, since the lowest states are too close to rank with confidence."]}, "run_times": {"this_property": ["r²SCAN single point with band energies, 27 runs (16 atoms, 432 k-points, spin-polarised): from 73 s (bands at 375 k-points) to 2.8 min (bands at 374 k-points) on 16 vCPUs, summing to 52 min.", "BoltzTraP2, band interpolation and Boltzmann transport, 4 runs (16 atoms, 24 bands): from 4 s (102 irreducible k-points) to 23 s (1,870 irreducible k-points) on 4 vCPUs (AMD EPYC), summing to 40 s.", "BoltzTraP2, band interpolation and Boltzmann transport (16 atoms, 24 bands, 5,240 irreducible k-points): 82 s on 32 vCPUs (AMD EPYC).", "Together these used 15 vCPU-hours."]}}